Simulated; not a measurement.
{"material": "amorphous La₀.₇B₀.₃O₁.₂₉N₀.₁₄ on GaN", "family": "amorphous insulators on GaN and silicon carbide", "design": {"channel": "GaN", "host": "La", "guest": "B", "share": 0.3, "nitrogen": 0.1}, "what": "one periodic stack of amorphous La₀.₇B₀.₃O₁.₂₉N₀.₁₄ and GaN(0001), with two interfaces", "formula": "Ga120La30B13H18N127O63", "method": "Quenched from the melt with the learned potential PET-MAD, and partly relaxed in r²SCAN with the channel's inner planes held. The barriers use this stack's line-up, HSE06 edges for the channel, and dielectric-dependent PBE0 edges for the vibrating glass. The channel is two mirrored halves, whose backs are capped with hydrogen and face each other across a gap.", "check_against_measurements": {"summary": "Barriers for holes were compared with 18 photoemission values from three groups, mostly of simple oxides on GaN. A change of insulator within one group's values was 0.63 eV off, against 1.03 eV for predicting no change, but among the metal oxides alone it was hardly better than predicting no change. Barriers for electrons failed the same check (1.6 eV off, no better than no change), and oxynitrides, the interface's own dipole and the other properties are unchecked.", "properties": {"barrier for holes": {"bar": "missed, with an error in a change of 0.63 eV, where 0.5 was allowed and predicting no change gives 1.03", "least_change_taken_as_resolved": "0.65 eV"}}, "failed": {"barrier for electrons": "an error in a change of 1.63 eV, against a bar of 0.50 and 1.60 for predicting no change"}}, "known_limit": "Against 12 measured cases on GaN and SiC, ten of this method's conduction edges were within about 0.8 eV, as often high as low. MgO's was about 3 eV too low, and that of an oxide of Al and Ti 1.5 eV too high. So a change in the barrier for electrons between insulators was no better than predicting none.", "caveats": ["By our own rule, a cell is partly crystallised if its cations' strongest Bragg peak is over half a perfect crystal's. Glassy ones have 0.15 to 0.4 of it, and some lie between.", "The hybrid's gaps of these glasses can miss those of real films by about 2 eV either way. Silica's is 9.9 eV against a measured 8.9 (Afanas'ev and Stesmans, 2000), and MgO's barriers on GaN are 2.3 eV for holes and 0.1 for electrons, against a measured 1.2 and 2.8 (Supardan and colleagues, 2019)."], "against_photoemission": "This very pair wasn't compared. In the check's La₂O₃ on GaN, the barrier for holes is 0.97 eV below one group's measured value. Nitrogen moves the valence edge, and this design may miss by another amount.", "quench_ps": 13.8, "partly_crystallised": false, "strongest_bragg_peak_of_the_cations": 0.185, "barriers_ev": {"electrons": 1.278, "holes": 0.472}, "r2scan_gap_at_one_k_point_ev": 2.213, "largest_force_left_ev_angstrom": 0.062, "structure_from_learned_potential": {"lattice_angstrom": [[9.567, 5.524, 0.0], [-9.567, 5.524, 0.0], [0.0, 0.0, 47.052]], "sites_fractional": [["Ga", 0.004, 0.4999, 0.5999], ["Ga", 0.1642, 0.8377, 0.5961], ["Ga", 0.0001, 0.0034, 0.5927], ["Ga", 0.1691, 0.3318, 0.5988], ["Ga", 0.3339, 0.6706, 0.6001], ["Ga", 0.3383, 0.1718, 0.5968], ["Ga", 0.4978, 0.5034, 0.5978], ["Ga", 0.6666, 0.8337, 0.588], ["Ga", 0.5048, 0.0048, 0.5979], ["Ga", 0.6722, 0.3376, 0.5981], ["Ga", 0.8356, 0.6693, 0.5944], ["Ga", 0.84, 0.1663, 0.5924], ["N", 0.1673, 0.6706, 0.5847], ["N", 0.3359, 0.0013, 0.5839], ["N", 0.1698, 0.1686, 0.5823], ["N", 0.3318, 0.5039, 0.5841], ["N", 0.4994, 0.835, 0.5833], ["N", 0.5062, 0.3394, 0.5834], ["N", 0.6676, 0.6668, 0.5823], ["N", 0.8327, 0.998, 0.5792], ["N", 0.6713, 0.1703, 0.5833], ["N", 0.8386, 0.5029, 0.5839], ["N", 0.0006, 0.8353, 0.5806], ["N", 0.0055, 0.3369, 0.5831], ["Ga", 0.1664, 0.6666, 0.5424], ["Ga", 0.3334, 0.0003, 0.5417], ["Ga", 0.1683, 0.1685, 0.541], ["Ga", 0.3327, 0.5006, 0.5423], ["Ga", 0.4968, 0.833, 0.5408], ["Ga", 0.5012, 0.3343, 0.5418], ["Ga", 0.6663, 0.6642, 0.5401], ["Ga", 0.8344, 0.0007, 0.5384], ["Ga", 0.6665, 0.1674, 0.5413], ["Ga", 0.8345, 0.4993, 0.5418], ["Ga", 0.0006, 0.8334, 0.5399], ["Ga", 0.0026, 0.3357, 0.5414], ["N", 0.0, 0.5, 0.5275], ["N", 0.1667, 0.8333, 0.5275], ["N", 0.0, 0.0, 0.5275], ["N", 0.1667, 0.3333, 0.5275], ["N", 0.3333, 0.6667, 0.5275], ["N", 0.3333, 0.1667, 0.5275], ["N", 0.5, 0.5, 0.5275], ["N", 0.6667, 0.8333, 0.5275], ["N", 0.5, 0.0, 0.5275], ["N", 0.6667, 0.3333, 0.5275], ["N", 0.8333, 0.6667, 0.5275], ["N", 0.8333, 0.1667, 0.5275], ["Ga", 0.0, 0.5, 0.4859], ["Ga", 0.1667, 0.8333, 0.4859], ["Ga", 0.0, 0.0, 0.4859], ["Ga", 0.1667, 0.3333, 0.4859], ["Ga", 0.3333, 0.6667, 0.4859], ["Ga", 0.3333, 0.1667, 0.4859], ["Ga", 0.5, 0.5, 0.4859], ["Ga", 0.6667, 0.8333, 0.4859], ["Ga", 0.5, 0.0, 0.4859], ["Ga", 0.6667, 0.3333, 0.4859], ["Ga", 0.8333, 0.6667, 0.4859], ["Ga", 0.8333, 0.1667, 0.4859], ["N", 0.1667, 0.6667, 0.4723], ["N", 0.3333, 1.0, 0.4723], ["N", 0.1667, 0.1667, 0.4723], ["N", 0.3333, 0.5, 0.4723], ["N", 0.5, 0.8333, 0.4723], ["N", 0.5, 0.3333, 0.4723], ["N", 0.6667, 0.6667, 0.4723], ["N", 0.8333, 1.0, 0.4723], ["N", 0.6667, 0.1667, 0.4723], ["N", 0.8333, 0.5, 0.4723], ["N", 0.0, 0.8333, 0.4723], ["N", 1.0, 0.3333, 0.4723], ["Ga", 0.1667, 0.6667, 0.4307], ["Ga", 0.3333, 1.0, 0.4307], ["Ga", 0.1667, 0.1667, 0.4307], ["Ga", 0.3333, 0.5, 0.4307], ["Ga", 0.5, 0.8333, 0.4307], ["Ga", 0.5, 0.3333, 0.4307], ["Ga", 0.6667, 0.6667, 0.4307], ["Ga", 0.8333, 1.0, 0.4307], ["Ga", 0.6667, 0.1667, 0.4307], ["Ga", 0.8333, 0.5, 0.4307], ["Ga", 0.0, 0.8333, 0.4307], ["Ga", 1.0, 0.3333, 0.4307], ["N", 0.0, 0.5, 0.4171], ["N", 0.1667, 0.8333, 0.4171], ["N", 0.0, 0.0, 0.4171], ["N", 0.1667, 0.3333, 0.4171], ["N", 0.3333, 0.6667, 0.4171], ["N", 0.3333, 0.1667, 0.4171], ["N", 0.5, 0.5, 0.4171], ["N", 0.6667, 0.8333, 0.4171], ["N", 0.5, 0.0, 0.4171], ["N", 0.6667, 0.3333, 0.4171], ["N", 0.8333, 0.6667, 0.4171], ["N", 0.8333, 0.1667, 0.4171], ["Ga", 0.0, 0.5, 0.3755], ["Ga", 0.1667, 0.8333, 0.3755], ["Ga", 0.0, 0.0, 0.3755], ["Ga", 0.1667, 0.3333, 0.3755], ["Ga", 0.3333, 0.6667, 0.3755], ["Ga", 0.3333, 0.1667, 0.3755], ["Ga", 0.5, 0.5, 0.3755], ["Ga", 0.6667, 0.8333, 0.3755], ["Ga", 0.5, 0.0, 0.3755], ["Ga", 0.6667, 0.3333, 0.3755], ["Ga", 0.8333, 0.6667, 0.3755], ["Ga", 0.8333, 0.1667, 0.3755], ["N", 0.1667, 0.6667, 0.3619], ["N", 0.3333, 1.0, 0.3619], ["N", 0.1667, 0.1667, 0.3619], ["N", 0.3333, 0.5, 0.3619], ["N", 0.5, 0.8333, 0.3619], ["N", 0.5, 0.3333, 0.3619], ["N", 0.6667, 0.6667, 0.3619], ["N", 0.8333, 1.0, 0.3619], ["N", 0.6667, 0.1667, 0.3619], ["N", 0.8333, 0.5, 0.3619], ["N", 0.0, 0.8333, 0.3619], ["N", 1.0, 0.3333, 0.3619], ["H", 0.3333, 1.0, 0.3402], ["H", 0.1667, 0.1667, 0.3402], ["H", 0.3333, 0.5, 0.3402], ["H", 0.5, 0.8333, 0.3402], ["H", 0.6667, 0.6667, 0.3402], ["H", 0.6667, 0.1667, 0.3402], ["H", 0.8333, 0.5, 0.3402], ["H", 0.0, 0.8333, 0.3402], ["H", 1.0, 0.3333, 0.3402], ["Ga", 0.0228, 0.4949, 0.0016], ["Ga", 0.1555, 0.8213, 0.0004], ["Ga", 0.0025, 0.0087, 0.9981], ["Ga", 0.1689, 0.3489, 0.001], ["Ga", 0.313, 0.6454, 0.0026], ["Ga", 0.3332, 0.1643, 0.9993], ["Ga", 0.5004, 0.4997, 0.9993], ["Ga", 0.6642, 0.831, 0.9988], ["Ga", 0.4885, 0.9868, 0.9986], ["Ga", 0.6665, 0.3271, 0.9986], ["Ga", 0.8336, 0.667, 0.9991], ["Ga", 0.8323, 0.1663, 0.9995], ["N", 0.1647, 0.6676, 0.0171], ["N", 0.3255, 0.9927, 0.0129], ["N", 0.17, 0.1751, 0.0119], ["N", 0.3399, 0.4978, 0.0164], ["N", 0.4902, 0.8205, 0.0122], ["N", 0.503, 0.3327, 0.0125], ["N", 0.6672, 0.6651, 0.0129], ["N", 0.8304, 0.9982, 0.0126], ["N", 0.6586, 0.1569, 0.0121], ["N", 0.8426, 0.4973, 0.0104], ["N", 0.9969, 0.8372, 0.0127], ["N", 0.9941, 0.3226, 0.0165], ["Ga", 0.1666, 0.6674, 0.0572], ["Ga", 0.3325, 0.9989, 0.0547], ["Ga", 0.1671, 0.168, 0.0544], ["Ga", 0.3346, 0.4995, 0.0566], ["Ga", 0.4991, 0.8317, 0.0546], ["Ga", 0.5003, 0.3335, 0.0545], ["Ga", 0.6665, 0.6666, 0.0547], ["Ga", 0.8333, 0.0, 0.0545], ["Ga", 0.6657, 0.1653, 0.0544], ["Ga", 0.8349, 0.4997, 0.0541], ["Ga", 0.9996, 0.8343, 0.0546], ["Ga", 0.999, 0.3316, 0.0567], ["N", 0.0, 0.5, 0.0688], ["N", 0.1667, 0.8333, 0.0688], ["N", 0.0, 0.0, 0.0688], ["N", 0.1667, 0.3333, 0.0688], ["N", 0.3333, 0.6667, 0.0688], ["N", 0.3333, 0.1667, 0.0688], ["N", 0.5, 0.5, 0.0688], ["N", 0.6667, 0.8333, 0.0688], ["N", 0.5, 0.0, 0.0688], ["N", 0.6667, 0.3333, 0.0688], ["N", 0.8333, 0.6667, 0.0688], ["N", 0.8333, 0.1667, 0.0688], ["Ga", 0.0, 0.5, 0.1104], ["Ga", 0.1667, 0.8333, 0.1104], ["Ga", 0.0, 0.0, 0.1104], ["Ga", 0.1667, 0.3333, 0.1104], ["Ga", 0.3333, 0.6667, 0.1104], ["Ga", 0.3333, 0.1667, 0.1104], ["Ga", 0.5, 0.5, 0.1104], ["Ga", 0.6667, 0.8333, 0.1104], ["Ga", 0.5, 0.0, 0.1104], ["Ga", 0.6667, 0.3333, 0.1104], ["Ga", 0.8333, 0.6667, 0.1104], ["Ga", 0.8333, 0.1667, 0.1104], ["N", 0.1667, 0.6667, 0.124], ["N", 0.3333, 1.0, 0.124], ["N", 0.1667, 0.1667, 0.124], ["N", 0.3333, 0.5, 0.124], ["N", 0.5, 0.8333, 0.124], ["N", 0.5, 0.3333, 0.124], ["N", 0.6667, 0.6667, 0.124], ["N", 0.8333, 1.0, 0.124], ["N", 0.6667, 0.1667, 0.124], ["N", 0.8333, 0.5, 0.124], ["N", 0.0, 0.8333, 0.124], ["N", 1.0, 0.3333, 0.124], ["Ga", 0.1667, 0.6667, 0.1656], ["Ga", 0.3333, 1.0, 0.1656], ["Ga", 0.1667, 0.1667, 0.1656], ["Ga", 0.3333, 0.5, 0.1656], ["Ga", 0.5, 0.8333, 0.1656], ["Ga", 0.5, 0.3333, 0.1656], ["Ga", 0.6667, 0.6667, 0.1656], ["Ga", 0.8333, 1.0, 0.1656], ["Ga", 0.6667, 0.1667, 0.1656], ["Ga", 0.8333, 0.5, 0.1656], ["Ga", 0.0, 0.8333, 0.1656], ["Ga", 1.0, 0.3333, 0.1656], ["N", 0.0, 0.5, 0.1792], ["N", 0.1667, 0.8333, 0.1792], ["N", 0.0, 0.0, 0.1792], ["N", 0.1667, 0.3333, 0.1792], ["N", 0.3333, 0.6667, 0.1792], ["N", 0.3333, 0.1667, 0.1792], ["N", 0.5, 0.5, 0.1792], ["N", 0.6667, 0.8333, 0.1792], ["N", 0.5, 0.0, 0.1792], ["N", 0.6667, 0.3333, 0.1792], ["N", 0.8333, 0.6667, 0.1792], ["N", 0.8333, 0.1667, 0.1792], ["Ga", 0.0, 0.5, 0.2208], ["Ga", 0.1667, 0.8333, 0.2208], ["Ga", 0.0, 0.0, 0.2208], ["Ga", 0.1667, 0.3333, 0.2208], ["Ga", 0.3333, 0.6667, 0.2208], ["Ga", 0.3333, 0.1667, 0.2208], ["Ga", 0.5, 0.5, 0.2208], ["Ga", 0.6667, 0.8333, 0.2208], ["Ga", 0.5, 0.0, 0.2208], ["Ga", 0.6667, 0.3333, 0.2208], ["Ga", 0.8333, 0.6667, 0.2208], ["Ga", 0.8333, 0.1667, 0.2208], ["N", 0.1667, 0.6667, 0.2344], ["N", 0.3333, 1.0, 0.2344], ["N", 0.1667, 0.1667, 0.2344], ["N", 0.3333, 0.5, 0.2344], ["N", 0.5, 0.8333, 0.2344], ["N", 0.5, 0.3333, 0.2344], ["N", 0.6667, 0.6667, 0.2344], ["N", 0.8333, 1.0, 0.2344], ["N", 0.6667, 0.1667, 0.2344], ["N", 0.8333, 0.5, 0.2344], ["N", 0.0, 0.8333, 0.2344], ["N", 1.0, 0.3333, 0.2344], ["H", 0.3333, 1.0, 0.2561], ["H", 0.1667, 0.1667, 0.2561], ["H", 0.3333, 0.5, 0.2561], ["H", 0.5, 0.8333, 0.2561], ["H", 0.6667, 0.6667, 0.2561], ["H", 0.6667, 0.1667, 0.2561], ["H", 0.8333, 0.5, 0.2561], ["H", 0.0, 0.8333, 0.2561], ["H", 1.0, 0.3333, 0.2561], ["O", 0.8894, 0.5105, 0.7202], ["O", 0.4841, 0.3019, 0.851], ["B", 0.2636, 0.7602, 0.8036], ["La", 0.9416, 0.6091, 0.6716], ["O", 0.7236, 0.4997, 0.9043], ["B", 0.6461, 0.568, 0.7113], ["La", 0.8884, 0.5058, 0.9435], ["O", 0.2382, 0.2949, 0.6988], ["O", 0.1042, 0.8233, 0.7391], ["O", 0.7737, 0.5696, 0.8564], ["N", 0.1834, 0.2902, 0.8112], ["La", 0.9369, 0.0509, 0.8621], ["O", 0.2649, 0.8406, 0.8864], ["O", 0.368, 0.0903, 0.692], ["O", 0.1614, 0.685, 0.6885], ["O", 0.8265, 0.6596, 0.9596], ["O", 0.844, 0.8724, 0.7807], ["O", 0.5587, 0.0494, 0.8468], ["O", 0.9917, 0.4717, 0.8566], ["La", 0.1367, 0.6172, 0.7372], ["O", 0.5273, 0.0125, 0.6365], ["O", 0.524, 0.1599, 0.9015], ["O", 0.3503, 0.568, 0.8969], ["O", 0.3027, 0.7128, 0.7828], ["O", 0.5412, 0.8573, 0.9075], ["B", 0.9822, 0.851, 0.6354], ["O", 0.858, 0.2072, 0.9607], ["B", 0.7656, 0.9091, 0.7642], ["La", 0.6977, 0.7112, 0.8255], ["La", 0.9543, 0.3888, 0.8048], ["O", 0.6602, 0.8373, 0.9594], ["O", 0.8088, 0.1713, 0.8414], ["O", 0.4645, 0.9516, 0.9594], ["B", 0.1948, 0.1704, 0.8184], ["La", 0.7599, 0.8566, 0.6953], ["O", 0.8202, 0.9973, 0.74], ["O", 0.326, 0.356, 0.7673], ["La", 0.369, 0.8812, 0.6718], ["La", 0.3531, 0.0617, 0.864], ["La", 0.2049, 0.4894, 0.6674], ["O", 0.4641, 0.6058, 0.8392], ["O", 0.9197, 0.3763, 0.9033], ["La", 0.0507, 0.2477, 0.9335], ["La", 0.4611, 0.6194, 0.7584], ["O", 0.3328, 0.6919, 0.6389], ["B", 0.1563, 0.0764, 0.9018], ["B", 0.8718, 0.368, 0.7194], ["O", 0.6147, 0.5425, 0.7889], ["N", 0.9159, 0.0777, 0.6771], ["La", 0.3103, 0.3969, 0.8629], ["La", 0.4908, 0.3339, 0.9319], ["B", 0.9974, 0.3904, 0.8789], ["La", 0.4895, 0.3091, 0.8019], ["La", 0.2694, 0.9396, 0.9354], ["La", 0.0565, 0.865, 0.788], ["La", 0.0354, 0.2154, 0.7265], ["La", 0.7548, 0.4763, 0.7606], ["B", 0.6813, 0.0479, 0.8426], ["O", 0.8593, 0.3103, 0.7499], ["La", 0.843, 0.8482, 0.9322], ["N", 0.1656, 0.492, 0.972], ["B", 0.068, 0.9003, 0.7214], ["O", 0.8676, 0.7181, 0.6339], ["O", 0.0674, 0.317, 0.8771], ["O", 0.3535, 0.1867, 0.6352], ["La", 0.5265, 0.3751, 0.6622], ["O", 0.1713, 0.313, 0.6374], ["O", 0.6763, 0.3336, 0.9586], ["O", 0.7313, 0.3553, 0.8096], ["O", 0.1152, 0.8627, 0.636], ["O", 0.3464, 0.1506, 0.9605], ["O", 0.9771, 0.5935, 0.7823], ["B", 0.914, 0.0593, 0.6473], ["O", 0.175, 0.1304, 0.8467], ["O", 0.132, 0.3922, 0.7696], ["O", 0.8617, 0.1263, 0.6299], ["O", 0.0122, 0.4936, 0.6389], ["O", 0.1234, 0.7633, 0.9622], ["O", 0.1092, 0.036, 0.7304], ["O", 0.9995, 0.3854, 0.7049], ["O", 0.8686, 0.0621, 0.9077], ["O", 0.0099, 0.0374, 0.959], ["O", 0.738, 0.7169, 0.8874], ["O", 0.6274, 0.8658, 0.7697], ["La", 0.4278, 0.673, 0.9398], ["O", 0.7403, 0.2686, 0.706], ["La", 0.4362, 0.7743, 0.8664], ["La", 0.7289, 0.1691, 0.6624], ["N", 0.2204, 0.8117, 0.8239], ["O", 0.3392, 0.6205, 0.722], ["O", 0.4737, 0.502, 0.96], ["O", 0.5612, 0.4301, 0.7181], ["N", 0.9667, 0.974, 0.6333], ["La", 0.0416, 0.7359, 0.8615], ["B", 0.2137, 0.346, 0.7828], ["B", 0.7401, 0.5968, 0.8835], ["O", 0.5085, 0.5247, 0.6359], ["O", 0.9925, 0.8502, 0.6966], ["O", 0.706, 0.6081, 0.685], ["O", 0.2405, 0.1009, 0.8003], ["N", 0.0713, 0.94, 0.8965], ["N", 0.2505, 0.2113, 0.9054], ["La", 0.6397, 0.0834, 0.7401], ["O", 0.6713, 0.6697, 0.7312], ["La", 0.6605, 0.0715, 0.9295], ["O", 0.5969, 0.9644, 0.6962], ["La", 0.7089, 0.3259, 0.8629], ["La", 0.1735, 0.1087, 0.6666], ["La", 0.3616, 0.2067, 0.7309], ["O", 0.5404, 0.2155, 0.7602], ["O", 0.9531, 0.8413, 0.8332], ["O", 0.6915, 0.3458, 0.6377], ["O", 0.685, 0.9236, 0.8436]]}, "structure_after_r2scan": {"lattice_angstrom": [[9.567, 5.524, 0.0], [-9.567, 5.524, 0.0], [0.0, 0.0, 47.052]], "sites_fractional": [["Ga", 0.0023, 0.4999, 0.6001], ["Ga", 0.1636, 0.8379, 0.5965], ["Ga", 0.9995, 0.0037, 0.5931], ["Ga", 0.1682, 0.3327, 0.5986], ["Ga", 0.3333, 0.6704, 0.6003], ["Ga", 0.3371, 0.1715, 0.5973], ["Ga", 0.4958, 0.5026, 0.5977], ["Ga", 0.6667, 0.834, 0.5886], ["Ga", 0.504, 0.0045, 0.5985], ["Ga", 0.6708, 0.3378, 0.5986], ["Ga", 0.8345, 0.6688, 0.5944], ["Ga", 0.8393, 0.1664, 0.593], ["N", 0.1664, 0.6707, 0.5848], ["N", 0.3353, 0.0013, 0.5841], ["N", 0.169, 0.1686, 0.5824], ["N", 0.331, 0.5042, 0.5837], ["N", 0.4993, 0.8353, 0.5834], ["N", 0.5048, 0.3385, 0.5834], ["N", 0.6666, 0.6665, 0.5822], ["N", 0.8328, 0.9986, 0.5794], ["N", 0.6707, 0.1703, 0.5835], ["N", 0.8372, 0.5026, 0.5838], ["N", 0.0001, 0.8358, 0.5807], ["N", 0.0038, 0.3369, 0.583], ["Ga", 0.1662, 0.6667, 0.5426], ["Ga", 0.3333, 0.0003, 0.542], ["Ga", 0.1682, 0.1684, 0.5412], ["Ga", 0.3324, 0.5006, 0.5423], ["Ga", 0.4969, 0.8331, 0.5411], ["Ga", 0.501, 0.3341, 0.542], ["Ga", 0.6662, 0.6644, 0.5403], ["Ga", 0.8344, 0.0008, 0.5387], ["Ga", 0.6665, 0.1676, 0.5417], ["Ga", 0.8343, 0.4992, 0.542], ["Ga", 0.0006, 0.8336, 0.5401], ["Ga", 0.0023, 0.3357, 0.5417], ["N", 0.0, 0.5, 0.5275], ["N", 0.1667, 0.8333, 0.5275], ["N", 0.0, 0.0, 0.5275], ["N", 0.1667, 0.3333, 0.5275], ["N", 0.3333, 0.6667, 0.5275], ["N", 0.3333, 0.1667, 0.5275], ["N", 0.5, 0.5, 0.5275], ["N", 0.6667, 0.8333, 0.5275], ["N", 0.5, 0.0, 0.5275], ["N", 0.6667, 0.3333, 0.5275], ["N", 0.8333, 0.6667, 0.5275], ["N", 0.8333, 0.1667, 0.5275], ["Ga", 0.0, 0.5, 0.4859], ["Ga", 0.1667, 0.8333, 0.4859], ["Ga", 0.0, 0.0, 0.4859], ["Ga", 0.1667, 0.3333, 0.4859], ["Ga", 0.3333, 0.6667, 0.4859], ["Ga", 0.3333, 0.1667, 0.4859], ["Ga", 0.5, 0.5, 0.4859], ["Ga", 0.6667, 0.8333, 0.4859], ["Ga", 0.5, 0.0, 0.4859], ["Ga", 0.6667, 0.3333, 0.4859], ["Ga", 0.8333, 0.6667, 0.4859], ["Ga", 0.8333, 0.1667, 0.4859], ["N", 0.1667, 0.6667, 0.4723], ["N", 0.3333, 1.0, 0.4723], ["N", 0.1667, 0.1667, 0.4723], ["N", 0.3333, 0.5, 0.4723], ["N", 0.5, 0.8333, 0.4723], ["N", 0.5, 0.3333, 0.4723], ["N", 0.6667, 0.6667, 0.4723], ["N", 0.8333, 1.0, 0.4723], ["N", 0.6667, 0.1667, 0.4723], ["N", 0.8333, 0.5, 0.4723], ["N", 0.0, 0.8333, 0.4723], ["N", 1.0, 0.3333, 0.4723], ["Ga", 0.1667, 0.6667, 0.4307], ["Ga", 0.3333, 1.0, 0.4307], ["Ga", 0.1667, 0.1667, 0.4307], ["Ga", 0.3333, 0.5, 0.4307], ["Ga", 0.5, 0.8333, 0.4307], ["Ga", 0.5, 0.3333, 0.4307], ["Ga", 0.6667, 0.6667, 0.4307], ["Ga", 0.8333, 1.0, 0.4307], ["Ga", 0.6667, 0.1667, 0.4307], ["Ga", 0.8333, 0.5, 0.4307], ["Ga", 0.0, 0.8333, 0.4307], ["Ga", 1.0, 0.3333, 0.4307], ["N", 0.0, 0.5, 0.4171], ["N", 0.1667, 0.8333, 0.4171], ["N", 0.0, 0.0, 0.4171], ["N", 0.1667, 0.3333, 0.4171], ["N", 0.3333, 0.6667, 0.4171], ["N", 0.3333, 0.1667, 0.4171], ["N", 0.5, 0.5, 0.4171], ["N", 0.6667, 0.8333, 0.4171], ["N", 0.5, 0.0, 0.4171], ["N", 0.6667, 0.3333, 0.4171], ["N", 0.8333, 0.6667, 0.4171], ["N", 0.8333, 0.1667, 0.4171], ["Ga", 0.0, 0.5, 0.3755], ["Ga", 0.1667, 0.8333, 0.3755], ["Ga", 0.0, 0.0, 0.3755], ["Ga", 0.1667, 0.3333, 0.3755], ["Ga", 0.3333, 0.6667, 0.3755], ["Ga", 0.3333, 0.1667, 0.3755], ["Ga", 0.5, 0.5, 0.3755], ["Ga", 0.6667, 0.8333, 0.3755], ["Ga", 0.5, 0.0, 0.3755], ["Ga", 0.6667, 0.3333, 0.3755], ["Ga", 0.8333, 0.6667, 0.3755], ["Ga", 0.8333, 0.1667, 0.3755], ["N", 0.1667, 0.6667, 0.3619], ["N", 0.3333, 1.0, 0.3619], ["N", 0.1667, 0.1667, 0.3619], ["N", 0.3333, 0.5, 0.3619], ["N", 0.5, 0.8333, 0.3619], ["N", 0.5, 0.3333, 0.3619], ["N", 0.6667, 0.6667, 0.3619], ["N", 0.8333, 1.0, 0.3619], ["N", 0.6667, 0.1667, 0.3619], ["N", 0.8333, 0.5, 0.3619], ["N", 0.0, 0.8333, 0.3619], ["N", 1.0, 0.3333, 0.3619], ["H", 0.3333, 1.0, 0.3402], ["H", 0.1667, 0.1667, 0.3402], ["H", 0.3333, 0.5, 0.3402], ["H", 0.5, 0.8333, 0.3402], ["H", 0.6667, 0.6667, 0.3402], ["H", 0.6667, 0.1667, 0.3402], ["H", 0.8333, 0.5, 0.3402], ["H", 0.0, 0.8333, 0.3402], ["H", 1.0, 0.3333, 0.3402], ["Ga", 0.0228, 0.4951, 0.0012], ["Ga", 0.156, 0.822, 0.0], ["Ga", 0.0025, 0.01, 0.9981], ["Ga", 0.169, 0.3496, 0.0008], ["Ga", 0.3135, 0.6467, 0.0028], ["Ga", 0.3333, 0.1647, 0.9992], ["Ga", 0.4999, 0.4999, 0.9991], ["Ga", 0.6643, 0.8314, 0.999], ["Ga", 0.4887, 0.9876, 0.9989], ["Ga", 0.6665, 0.3283, 0.9984], ["Ga", 0.8342, 0.6687, 0.9989], ["Ga", 0.8325, 0.1672, 0.9995], ["N", 0.1644, 0.6679, 0.017], ["N", 0.3255, 0.9932, 0.0129], ["N", 0.1704, 0.1757, 0.012], ["N", 0.3398, 0.4985, 0.0163], ["N", 0.4907, 0.8214, 0.0125], ["N", 0.5031, 0.3333, 0.0125], ["N", 0.6673, 0.6652, 0.013], ["N", 0.8305, 0.9992, 0.0128], ["N", 0.6591, 0.1583, 0.0122], ["N", 0.8428, 0.4984, 0.0102], ["N", 0.9978, 0.8384, 0.0126], ["N", 0.9945, 0.3232, 0.0166], ["Ga", 0.1665, 0.6675, 0.057], ["Ga", 0.3323, 0.9989, 0.0546], ["Ga", 0.1672, 0.1682, 0.0542], ["Ga", 0.3345, 0.4995, 0.0566], ["Ga", 0.499, 0.8318, 0.0546], ["Ga", 0.5004, 0.3337, 0.0544], ["Ga", 0.6665, 0.6665, 0.0546], ["Ga", 0.8333, 0.0002, 0.0544], ["Ga", 0.6657, 0.1655, 0.0543], ["Ga", 0.8352, 0.4999, 0.0538], ["Ga", 0.9997, 0.8345, 0.0544], ["Ga", 0.999, 0.3317, 0.0566], ["N", 0.0, 0.5, 0.0688], ["N", 0.1667, 0.8333, 0.0688], ["N", 0.0, 0.0, 0.0688], ["N", 0.1667, 0.3333, 0.0688], ["N", 0.3333, 0.6667, 0.0688], ["N", 0.3333, 0.1667, 0.0688], ["N", 0.5, 0.5, 0.0688], ["N", 0.6667, 0.8333, 0.0688], ["N", 0.5, 0.0, 0.0688], ["N", 0.6667, 0.3333, 0.0688], ["N", 0.8333, 0.6667, 0.0688], ["N", 0.8333, 0.1667, 0.0688], ["Ga", 0.0, 0.5, 0.1104], ["Ga", 0.1667, 0.8333, 0.1104], ["Ga", 0.0, 0.0, 0.1104], ["Ga", 0.1667, 0.3333, 0.1104], ["Ga", 0.3333, 0.6667, 0.1104], ["Ga", 0.3333, 0.1667, 0.1104], ["Ga", 0.5, 0.5, 0.1104], ["Ga", 0.6667, 0.8333, 0.1104], ["Ga", 0.5, 0.0, 0.1104], ["Ga", 0.6667, 0.3333, 0.1104], ["Ga", 0.8333, 0.6667, 0.1104], ["Ga", 0.8333, 0.1667, 0.1104], ["N", 0.1667, 0.6667, 0.124], ["N", 0.3333, 1.0, 0.124], ["N", 0.1667, 0.1667, 0.124], ["N", 0.3333, 0.5, 0.124], ["N", 0.5, 0.8333, 0.124], ["N", 0.5, 0.3333, 0.124], ["N", 0.6667, 0.6667, 0.124], ["N", 0.8333, 1.0, 0.124], ["N", 0.6667, 0.1667, 0.124], ["N", 0.8333, 0.5, 0.124], ["N", 0.0, 0.8333, 0.124], ["N", 1.0, 0.3333, 0.124], ["Ga", 0.1667, 0.6667, 0.1656], ["Ga", 0.3333, 1.0, 0.1656], ["Ga", 0.1667, 0.1667, 0.1656], ["Ga", 0.3333, 0.5, 0.1656], ["Ga", 0.5, 0.8333, 0.1656], ["Ga", 0.5, 0.3333, 0.1656], ["Ga", 0.6667, 0.6667, 0.1656], ["Ga", 0.8333, 1.0, 0.1656], ["Ga", 0.6667, 0.1667, 0.1656], ["Ga", 0.8333, 0.5, 0.1656], ["Ga", 0.0, 0.8333, 0.1656], ["Ga", 1.0, 0.3333, 0.1656], ["N", 0.0, 0.5, 0.1792], ["N", 0.1667, 0.8333, 0.1792], ["N", 0.0, 0.0, 0.1792], ["N", 0.1667, 0.3333, 0.1792], ["N", 0.3333, 0.6667, 0.1792], ["N", 0.3333, 0.1667, 0.1792], ["N", 0.5, 0.5, 0.1792], ["N", 0.6667, 0.8333, 0.1792], ["N", 0.5, 0.0, 0.1792], ["N", 0.6667, 0.3333, 0.1792], ["N", 0.8333, 0.6667, 0.1792], ["N", 0.8333, 0.1667, 0.1792], ["Ga", 0.0, 0.5, 0.2208], ["Ga", 0.1667, 0.8333, 0.2208], ["Ga", 0.0, 0.0, 0.2208], ["Ga", 0.1667, 0.3333, 0.2208], ["Ga", 0.3333, 0.6667, 0.2208], ["Ga", 0.3333, 0.1667, 0.2208], ["Ga", 0.5, 0.5, 0.2208], ["Ga", 0.6667, 0.8333, 0.2208], ["Ga", 0.5, 0.0, 0.2208], ["Ga", 0.6667, 0.3333, 0.2208], ["Ga", 0.8333, 0.6667, 0.2208], ["Ga", 0.8333, 0.1667, 0.2208], ["N", 0.1667, 0.6667, 0.2344], ["N", 0.3333, 1.0, 0.2344], ["N", 0.1667, 0.1667, 0.2344], ["N", 0.3333, 0.5, 0.2344], ["N", 0.5, 0.8333, 0.2344], ["N", 0.5, 0.3333, 0.2344], ["N", 0.6667, 0.6667, 0.2344], ["N", 0.8333, 1.0, 0.2344], ["N", 0.6667, 0.1667, 0.2344], ["N", 0.8333, 0.5, 0.2344], ["N", 0.0, 0.8333, 0.2344], ["N", 1.0, 0.3333, 0.2344], ["H", 0.3333, 1.0, 0.2561], ["H", 0.1667, 0.1667, 0.2561], ["H", 0.3333, 0.5, 0.2561], ["H", 0.5, 0.8333, 0.2561], ["H", 0.6667, 0.6667, 0.2561], ["H", 0.6667, 0.1667, 0.2561], ["H", 0.8333, 0.5, 0.2561], ["H", 0.0, 0.8333, 0.2561], ["H", 1.0, 0.3333, 0.2561], ["O", 0.8886, 0.5125, 0.7208], ["O", 0.48, 0.301, 0.851], ["B", 0.2663, 0.7735, 0.8038], ["La", 0.9389, 0.6099, 0.6724], ["O", 0.7215, 0.5021, 0.9041], ["B", 0.6445, 0.5702, 0.7116], ["La", 0.8848, 0.5093, 0.9429], ["O", 0.2404, 0.2957, 0.6979], ["O", 0.1032, 0.8261, 0.7396], ["O", 0.7681, 0.5716, 0.8561], ["N", 0.1771, 0.2963, 0.8107], ["La", 0.9371, 0.0556, 0.8621], ["O", 0.2593, 0.8378, 0.8868], ["O", 0.3624, 0.0842, 0.6928], ["O", 0.1586, 0.6868, 0.6885], ["O", 0.8295, 0.6675, 0.9595], ["O", 0.8412, 0.8718, 0.7812], ["O", 0.5582, 0.0527, 0.8471], ["O", 0.9888, 0.4753, 0.8562], ["La", 0.1358, 0.6209, 0.7379], ["O", 0.5239, 0.0113, 0.637], ["O", 0.5131, 0.1553, 0.9024], ["O", 0.3485, 0.5684, 0.8972], ["O", 0.305, 0.728, 0.7825], ["O", 0.538, 0.8591, 0.908], ["B", 0.979, 0.85, 0.6352], ["O", 0.8553, 0.2101, 0.9608], ["B", 0.7659, 0.912, 0.7647], ["La", 0.6955, 0.7151, 0.8255], ["La", 0.9531, 0.3908, 0.8047], ["O", 0.6597, 0.8378, 0.9598], ["O", 0.8076, 0.1745, 0.8407], ["O", 0.4651, 0.9529, 0.9599], ["B", 0.1895, 0.1771, 0.8176], ["La", 0.7613, 0.8608, 0.6964], ["O", 0.8253, 0.0035, 0.7412], ["O", 0.3205, 0.3582, 0.7668], ["La", 0.3707, 0.8783, 0.6732], ["La", 0.3459, 0.0592, 0.8628], ["La", 0.2011, 0.4875, 0.6674], ["O", 0.4606, 0.6096, 0.8394], ["O", 0.917, 0.381, 0.9028], ["La", 0.0486, 0.254, 0.9329], ["La", 0.4593, 0.623, 0.7587], ["O", 0.3314, 0.6906, 0.6389], ["B", 0.1551, 0.0812, 0.9022], ["B", 0.8713, 0.3705, 0.7198], ["O", 0.6089, 0.5444, 0.7892], ["N", 0.9175, 0.0804, 0.6775], ["La", 0.306, 0.398, 0.8625], ["La", 0.4863, 0.3324, 0.9311], ["B", 0.9941, 0.3944, 0.8784], ["La", 0.4849, 0.3102, 0.8019], ["La", 0.2724, 0.9412, 0.9346], ["La", 0.0561, 0.8711, 0.7882], ["La", 0.0383, 0.2206, 0.7265], ["La", 0.7548, 0.482, 0.7612], ["B", 0.6805, 0.0508, 0.8425], ["O", 0.8596, 0.3125, 0.7502], ["La", 0.8424, 0.8553, 0.9319], ["N", 0.1638, 0.4907, 0.9718], ["B", 0.0676, 0.9016, 0.7215], ["O", 0.8657, 0.7164, 0.6335], ["O", 0.0637, 0.3208, 0.8767], ["O", 0.3498, 0.186, 0.6355], ["La", 0.5209, 0.376, 0.6628], ["O", 0.1657, 0.3151, 0.6369], ["O", 0.6745, 0.3361, 0.9585], ["O", 0.7286, 0.3587, 0.8098], ["O", 0.1126, 0.8637, 0.6357], ["O", 0.3469, 0.1522, 0.9606], ["O", 0.9764, 0.5961, 0.7828], ["B", 0.9119, 0.0595, 0.6476], ["O", 0.1726, 0.137, 0.8459], ["O", 0.1354, 0.4065, 0.7692], ["O", 0.8556, 0.1237, 0.6304], ["O", 0.0062, 0.4924, 0.639], ["O", 0.1267, 0.7649, 0.9619], ["O", 0.1071, 0.0376, 0.7299], ["O", 0.9992, 0.388, 0.7052], ["O", 0.8654, 0.0662, 0.9077], ["O", 0.0092, 0.0428, 0.9593], ["O", 0.7382, 0.7207, 0.8877], ["O", 0.6277, 0.87, 0.7696], ["La", 0.4267, 0.6739, 0.9396], ["O", 0.7412, 0.2724, 0.7061], ["La", 0.4346, 0.7766, 0.8664], ["La", 0.7266, 0.1711, 0.663], ["N", 0.2221, 0.8229, 0.8244], ["O", 0.3415, 0.6297, 0.722], ["O", 0.472, 0.5009, 0.9601], ["O", 0.5579, 0.432, 0.7182], ["N", 0.9621, 0.9724, 0.6337], ["La", 0.0368, 0.7372, 0.8619], ["B", 0.211, 0.3531, 0.7824], ["B", 0.7378, 0.5997, 0.8833], ["O", 0.5013, 0.5224, 0.6356], ["O", 0.9941, 0.8509, 0.6965], ["O", 0.7037, 0.6098, 0.6853], ["O", 0.2348, 0.1076, 0.7993], ["N", 0.0716, 0.9448, 0.8967], ["N", 0.2456, 0.2173, 0.9053], ["La", 0.6416, 0.0873, 0.7413], ["O", 0.6724, 0.6714, 0.7319], ["La", 0.658, 0.0749, 0.9294], ["O", 0.5983, 0.9681, 0.6971], ["La", 0.7048, 0.3278, 0.8621], ["La", 0.169, 0.101, 0.6676], ["La", 0.3609, 0.2076, 0.7312], ["O", 0.5377, 0.2158, 0.7606], ["O", 0.9517, 0.8457, 0.8337], ["O", 0.6861, 0.346, 0.638], ["O", 0.6842, 0.9267, 0.8436]]}, "definitions": "The barrier for holes is the channel's valence edge less the insulator's, and that for electrons is the insulator's conduction edge less the channel's. By our own rule, the glass's valence edge passes over one filled level for every 20 anions, which in oxides usually puts it 0.2 to 0.7 eV under the highest, and with nitrogen can put it further. Its conduction edge passes over up to as many empty levels that are spread over fewer than ten atoms.", "run_times": ["r²SCAN and HSE06 on the channel's crystal (4 atoms): 11 s on 16 vCPUs (Intel Xeon).", "melt, quench and vibrations of the glass with PET-MAD, 6 runs (97 atoms): 753 to 2,177 s each on 4 vCPUs (AMD EPYC, Intel Xeon).", "r²SCAN relaxation of the glass in the DFT code, 6 runs (97 atoms): 154 to 591 s each on 16 vCPUs (AMD EPYC, Intel Xeon).", "levels of the glass in the DFT code, once with HSE06 and twice with dielectric-dependent PBE0, 6 runs (97 atoms): 219 to 763 s each on 16 vCPUs (AMD EPYC, Intel Xeon).", "melt and quench of the insulator on the channel with PET-MAD, 10 runs (281 atoms): 943 to 2,924 s each on 16 vCPUs (AMD EPYC).", "r²SCAN relaxation of the stack in the DFT code, 10 runs (371 atoms): 449 to 1,200 s each on 16 vCPUs (AMD EPYC, Intel Xeon)."]}